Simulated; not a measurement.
{"step": "MoO2Br2* → MoOBr2* + O*", "covered_by": "NH*, 14 in the cell, or 12.6 a nm²", "face": "Mo(321)", "about": "Part of a network of reactions for the thermal atomic layer deposition of Mo on itself. The slab was cut from the crystal at rev-vdW-DF2's lattice (a = 3.149 Å), and is 8.2 Å thick, with its lowest 45% of atoms held. It has narrow (110) terraces, between close-packed steps. In rev-vdW-DF2's tests of this slab with Cl, CO and an adatom, a finer k-mesh than the energies' moved an energy of adsorption by up to 0.02 eV (0.9%), a wider cell (where the site was the same) by 0.010 eV (0.5%), and more held layers by 0.007 eV (0.4%), where the percentages are of those energies' mean size.", "method": "Plane-wave PAW DFT in our DFT code. rev-vdW-DF2 made the structures and vibrations, from starts that learned potentials proposed, and r²SCAN+rVV10, optB88-vdW and RPBE are single points on those structures. optB88-vdW is close kin to rev-vdW-DF2, so their agreement shows little. RPBE has no dispersion, so it binds large fragments too weakly, to the slab and to each other. A star marks what is adsorbed. Energies are electronic, with no zero-point energy unless they say so. PET-MAD ran with D3 dispersion. The slab is Mo66, with its lowest 30 atoms held, in a cell of 1.11 nm² by 25 Å, with a dipole correction. Its k-mesh is 2×2 shifted for structures and 3×3 for energies, which are extrapolated from a Gaussian smearing of 0.2 eV. Each energy had a search for lower electronic states. rev-vdW-DF2's also tested for a magnet, and the other methods have spin only where it found one. In a bond or a structure the slab's atoms are marked (s) and the layer's (l), and z is from the slab's highest atom under the layer alone. Atoms count as bonded within 1.22 times the sum of their covalent radii plus 0.1 Å, and hollows of different stacking aren't told apart. Wavenumbers are with the slab held still, so by the reduced mass the stretch of a bond to one of its atoms is too low, by up to about half where that atom is much the lighter. The layer is held still too, so the stretch of a heavy atom's bond to one of its light atoms can be several times too low. The layer's copies are spectators, and whatever the equation names is added to them. Every structure has that same count, which stay whole on the slab but are arranged anew, and its energy is taken against the layer alone, as its own search arranged it, which needn't be the lowest way. What is added can squeeze the spectators into the rest of a small cell, which can cost more than on a wide face at this coverage. Only a metal atom that is added, bare or in a complex, may bond to spectators, and not if one of its ligands is their like. Any other bond to one counts as another species, and so as another step. Whether such a layer would form, or last at a process's temperature, isn't tested here. Each reactant and product is at its lowest found, in a cell of its own with the whole layer. But MoO2Br2* was sought by landing the free molecule, so a lower form may lie behind a barrier. A path may pass through such a form, and the values still count from the given one.", "the_layer_alone_in_rev-vdW-DF2": {"copies_by_their_bonds": {"N to 3 Mo": 6, "N to 4 Mo": 6, "N to 2 Mo": 2}}, "search": "The learned potential PET-MAD began 36 scans and 80 guesses with the bonds half made, tried tops in 96 further arrangements of the spectators, and refined the lowest. DFT tried 2 of its lowest paths, and a lower one may exist. Moves between sites, of the spectators too, are taken to be faster than the step.", "known_errors": ["Against 15 barriers of small molecules on Ru, Rh, Ir and NiAl, derived from measurements (three are those of functionals that match molecular beams, one of them RPBE), the mean absolute error was 0.41 eV (46% of the mean size) in rev-vdW-DF2, 0.50 (55%) in r²SCAN+rVV10, 0.35 (39%) in optB88-vdW and 0.16 (18%) in RPBE. On average rev-vdW-DF2 put the 7 from the gas 0.56 eV (77%) too low, the 5 splittings on the surface 0.29 eV (31%) too low and the 3 recombinations 0.28 eV (22%) too high. In rev-vdW-DF2, 29 differences between them of over 0.2 eV (0.87 on average) were 58% off, and 86% had the right sign. So rev-vdW-DF2 missed our pass mark (0.2 eV and 25%, with differences under 50% off and 85% right in sign). RPBE met it. Trends between faces are barely tested. No measured case had a halogen, a precursor or a large ligand, or was on Mo or a silicide.", "In all 26 whole reactions that were checked against tabulated enthalpies (of metal halides, carbonyls and RuO₄), all four methods put the way from the gaseous precursor to the film too far uphill, by a mean 1.6 to 1.9 eV a molecule (47% to 57% of the mean size). Their spread doesn't show this error, and how it's shared among the steps is unknown.", "That check is of clean faces. Among spectators only two values were checked, water's binding among O on Ru and CO's barrier to burning among O on Rh (with 0.44 of a layer, against the measured 0.5), and the mean absolute error was 0.18 eV (20% of the mean size) in rev-vdW-DF2, 0.33 (37%) in r²SCAN+rVV10, 0.18 (21%) in optB88-vdW and 0.27 (30%) in RPBE. These are too few for a pass.", "A lower arrangement may exist. A fragment that is no step's reactant has seldom had such a start.", "Of 161 random states and tops on covered faces, a search twice as long from another seed found one lower by over 0.1 eV for 29 (18%), by 1.12 eV at most, and only a higher one for 25. It found one for 1 of the 2 that had none.", "In 14 random cases with no spin in the narrower cells, VASP's r²SCAN+rVV10 gave the saddles' heights over their two ends within 0.008 eV of this program's on average (1.0% of their mean size), and 0.04 eV at worst."], "outcome": "On the lowest proposed path DFT found no saddle, and its start relaxed straight to the products. The top is no stationary point: DFT relaxed it with its reacting coordinates held where PET-MAD's path was highest, and with springs on any other bond within the adsorbate that was about to part.", "top_above_the_reactants_eV": {"covered": {"r²SCAN+rVV10": 0.75, "optB88-vdW": 0.6, "RPBE": 0.47}, "clean": {"rev-vdW-DF2": 0.21, "r²SCAN+rVV10": 0.19, "optB88-vdW": 0.22, "RPBE": 0.22}}, "top_above_the_free_molecule_eV": {"covered": {"r²SCAN+rVV10": -3.4, "optB88-vdW": -3.08, "RPBE": -1.44, "signs": "agree"}, "clean": {"rev-vdW-DF2": -6.25, "r²SCAN+rVV10": -6.97, "optB88-vdW": -6.16, "RPBE": -4.19}}, "entrance": "PET-MAD pressed the molecule through the layer onto the slab and lifted it off in several ways, and DFT relaxed only the highest point of the lowest one or two, with the height of its centre held and springs that keep its bonds from stretching far, which can raise it. A point whose layer then moved by over 0.8 Å is passed over, so the easiest way in may be lower. It lay 4.3 Å from the slab, and at -0.85 eV against the free molecule in rev-vdW-DF2. So no clear barrier over the gas was seen, but the potential may hide one further in.", "rates": {"about": "By transition-state theory, at kT/h over the highest in free energy of the top and the two sides, with no tunnelling, diffusion or count of equivalent paths. Where two fragments meet, a constant is per site, and is to be multiplied by both coverages. The adsorbate's atoms vibrate harmonically on a rigid slab, with imaginary modes and those under 50 cm⁻¹ raised to that, which understates the entropy of what is loosely bound. They leave out the layer's own vibrations and the entropy of its arrangements. The products apart have no energy here, so no rise to them is counted.", "°C": [200, 300, 400], "forward": {"rev-vdW-DF2_zero_point_change_to_the_top_eV": 0.01, "rev-vdW-DF2_prefactor_over_the_top_at_300_°C_per_s": "1.7e+12", "log10_rate_constant_per_s": {"rev-vdW-DF2": [4.6, 5.9, 6.9], "r²SCAN+rVV10": [4.1, 5.5, 6.5], "optB88-vdW": [5.7, 6.8, 7.6], "RPBE": [7.2, 8.1, 8.7], "range": [3.1, 2.6, 2.2], "range_without_RPBE": [1.6, 1.3, 1.1]}}, "from_the_gas": {"about": "Of an ideal gas that is trapped at every collision, and then either leaves or takes this step, on 15 sites a nm². It assumes a free way to where the path begins, which may be a ready hole in the layer, so the real chance may be orders of magnitude lower.", "collisions_per_site_and_s_at_10_Pa": [4800.0, 4300.0, 4000.0], "log10_chance_per_collision_if_the_way_in_is_free": {"rev-vdW-DF2": [0.0, 0.0, 0.0], "r²SCAN+rVV10": [0.0, 0.0, 0.0], "optB88-vdW": [0.0, 0.0, 0.0], "RPBE": [0.0, 0.0, 0.0], "range": [0.0, 0.0, 0.0], "range_without_RPBE": [0.0, 0.0, 0.0]}}}, "in_rev-vdW-DF2": {"apart": {"MoO2Br2*": "Mo to 2 Mo; Br to 2 Mo (×2)"}, "along_the_path": {"top": {"eV_against_the_top_on_the_structures_mesh": 0.0, "parting_Mo1–O4_Å": 3.98, "bonded": "Mo to 2 Mo; Br to 1 Mo; O to 4 Mo"}, "after": {"eV_against_the_top_on_the_structures_mesh": -0.35, "parting_Mo1–O4_Å": 3.41, "bonded": "Mo to 2 Mo; Br to 2 Mo; O to 4 Mo"}}, "at_the_top": {"bonds_to_the_slab_Å": {"Mo1–Mo(s)": [2.49, 3.44], "Br2–Mo(s)": [2.78], "O4–Mo(s)": [2.04, 2.06, 2.13, 2.32]}, "own_bonds_Å": {"Mo1–Br2": 2.52, "Mo1–Br3": 2.5, "Mo1–O5": 1.69}, "bader_charge_e": -1.64, "bader_charges_e": {"Mo1": 1.3, "Br2": -0.51, "Br3": -0.55, "O4": -1.08, "O5": -0.8}, "work_function_eV": {"the_layer_alone": 3.3, "with_it": 4.19}, "wavenumbers_cm-1": "7i 42 50 63 83 101 148 166 198 255 275 357 466 535 932", "to_the_nearest_spectators_Å": ["Br3–H(l) 2.66", "O4–N(l) 2.70", "Br3–H(l) 2.78"], "structure_Å": "Mo1 0.00 0.00 2.35; Br2 2.11 -1.35 2.63; Br3 0.23 2.38 3.09; O4 2.98 -0.42 -0.24; O5 -1.29 -0.79 3.11; Mo(s) -0.53 -0.13 -0.08; Mo(s) 1.52 -1.96 -0.02; Mo(s) 1.81 0.34 -1.76; Mo(s) 3.78 -1.50 -1.77; Mo(s) 4.70 0.99 -0.88; H(l) 1.78 3.88 1.54; N(l) 4.98 -2.23 -0.26; H(l) -0.89 3.45 0.79"}}, "doubts": ["Some of these results are doubtful; see the notes after them."], "notes_on_the_results": {"doubts": ["On PET-MAD 7 of 56 starts of MoO2Br2* broke up, so it may split where it reaches the slab, as most of those starts put it in a ready hole in the layer. Its state is only the lowest that stayed whole.", "In MoO2Br2* one Mo–Br bond is 3.10 Å, against another's 2.53, so that ligand has nearly left.", "In rev-vdW-DF2 1 of 5 starts of MoO2Br2* on the clean face didn't stay as they were. The lowest of those became MoO2Br* + Br*, 0.12 eV below the given state, which may be short-lived.", "On PET-MAD 83 of 112 starts of MoO2Br2* on the clean face broke up, so it may split as it lands. Its state is only the lowest that stayed whole.", "Another path has a saddle in rev-vdW-DF2, at +1.20 eV from this top."]}, "run_times": ["a search for a fragment's layers with the learned potential PET-MAD (114 atoms): 2,376 s on 16 vCPUs (AMD EPYC).", "anneals by molecular dynamics, and relaxations with a learned potential, and not DFT (94 atoms): 99 s on one shared H100.", "relaxations with a learned potential, and not DFT (94 atoms): 1 s on one shared H100.", "rev-vdW-DF2 relaxation of a slab in our DFT code, 4 runs (94 atoms): 85 to 235 s each on 16 vCPUs (AMD EPYC).", "rev-vdW-DF2 single point on a slab in our DFT code, with a search for lower electronic states, 3 runs (94 to 99 atoms): 27 to 463 s each on 16 vCPUs (AMD EPYC).", "a search for a fragment's poses with the learned potential PET-MAD (71 atoms): 907 s on 16 vCPUs (Intel Xeon).", "a search for a step's saddles with the learned potential PET-MAD, 2 runs (71 to 99 atoms): 445 to 2,129 s each on 16 vCPUs (AMD EPYC).", "a search for a fragment's poses among spectators with the learned potential PET-MAD (99 atoms): 1,427 s on 16 vCPUs (Intel Xeon).", "rev-vdW-DF2 search for a saddle and its ends in our DFT code, with the learned potential PET-MAD choosing the steps (99 atoms): 1,365 s on 16 vCPUs (AMD EPYC).", "r²SCAN+rVV10 single point on a slab in our DFT code, with a search for lower electronic states, 2 runs (94 to 99 atoms): 250 to 364 s each on 16 vCPUs (AMD EPYC, Intel Xeon).", "optB88-vdW single point on a slab in our DFT code, with a search for lower electronic states, 2 runs (94 to 99 atoms): 75 to 153 s each on 16 vCPUs (AMD EPYC, Intel Xeon).", "RPBE single point on a slab in our DFT code, with a search for lower electronic states, 2 runs (94 to 99 atoms): 61 to 64 s each on 16 vCPUs (AMD EPYC, Intel Xeon).", "rev-vdW-DF2 force constants of an adsorbate by finite differences in our DFT code (99 atoms): 1,629 s on 16 vCPUs (Intel Xeon)."]}